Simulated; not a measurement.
{"formula": "BaCmSi4N7", "space_group": "P6_3mc", "property": "relaxed structure and formation energy", "method": {"name": "r²SCAN", "program": "dft", "known_error": "On compounds of Pa to Cm in our tests, with or without rVV10, it missed over 50 measured formation enthalpies by 0.07 to 0.08 eV per atom and 147 volumes by 2.2% on average."}, "notes": ["DFT took every step of the relaxation. No distortion of lower symmetry was looked for, except any that an order of spins or orbitals brings, so the crystal may be unstable against one.", "The values with spin–orbit coupling rest on a further run, with no atom moved and the spins started along c. All the others leave it out. With Pa to Cm we haven't tested the coupling's effect on the formation energy against measurement, and it can differ much between functionals and between programs.", "The hull is built from a list of measured and predicted phases of these elements, in the same method. Most of those were relaxed by a learned potential and then loosely by DFT, which in a few left the potential's cell as it was.", "In our tests the cohesive energies of Th to Cm missed by up to 1 eV per atom.", "The density takes Cm's mass number as 247.", "A label such as Si1 counts that element's sites, in the structure's order.", "Our list of phases has no other structure of this formula, so none was compared.", "Nearly all the compounds of Cm from which the hull is built are copies of like elements' compounds, so a missing competing phase is likelier than usual.", "Curium has no stable isotope, so this crystal is radioactive.", "Its gap is called direct or indirect in the zone of the magnetic cell, which is twice as large as the crystal's primitive cell and folds its bands.", "The gap in r²SCAN is typically 20 to 30% too narrow, by our tests.", "With spin–orbit coupling a gap in r²SCAN is usually too narrow, so it needn't be nearer the real one than the gap without.", "r²SCAN can choose the wrong magnetic order, or give one to a crystal that really has none."], "caution": "Some of these results are doubtful; see the notes after them.", "values": {"formation_energy_eV_per_atom": -1.38, "energy_above_hull_meV_per_atom": 36, "cohesive_energy_eV_per_atom": 5.84, "band_gap_eV": 2.77, "gap_is_direct": true, "least_direct_gap_eV": 2.77, "density_g_per_cm3": 6.11, "volume_Å3_per_atom": 12.44, "magnetic_order": "antiferromagnetic", "kind_of_order_is_decided_in_this_method": true, "net_moment_μB_per_formula_unit": 0.0, "formation_energy_with_spin_orbit_eV_per_atom": -1.378, "band_gap_with_spin_orbit_eV": 2.49, "dimensions_of_bonding": 3, "is_polar": true, "nearest_neighbours_Å": {"Si–N": 1.7, "Cm–N": 2.38, "Ba–N": 3.01}, "neighbours": {"Ba": "12 N (3 at 3.01, 6 at 3.07 and 3 at 3.12 Å) [BaN₁₂ anticuboctahedron]", "Cm": "6 N (3 at 2.38 and 3 at 2.39 Å) [CmN₆ octahedron]", "Si1": "4 N (3 at 1.70 and 1 at 1.90 Å) [SiN₄ tetrahedron, uneven bonds]", "Si2": "4 N (1 at 1.71, 2 at 1.72 and 1 at 2.01 Å) [SiN₄ tetrahedron, uneven bonds, angles 105 to 111°]", "N1": "4 Si (1 at 1.90 and 3 at 2.01 Å)", "N2 and N3": "2 Si at 1.70 to 1.72 Å (116 to 119° apart), 1 Cm at 2.38 to 2.39 Å and 2 Ba at 3.01 to 3.12 Å"}, "shortest_distances_of_other_pairs_Å": {"Si–Si": 2.92, "Cm–Si": 3.51, "Ba–Si": 3.56, "Ba–Cm": 3.72}, "lowest_mixture_of_other_formulas": [{"formula": "Cm3Si6N11", "space_group": "P4bm", "share_of_atoms": 0.513, "formation_energy_eV_per_atom": -1.456, "structure_is_by_analogy": true}, {"formula": "Ba2Si5N8", "space_group": "Pmn2_1", "share_of_atoms": 0.385, "formation_energy_eV_per_atom": -1.373, "structure_is_from": "the Materials Project"}, {"formula": "BaSiN2", "space_group": "Cmce", "share_of_atoms": 0.103, "formation_energy_eV_per_atom": -1.372, "structure_is_from": "the Materials Project"}], "energy_above_that_mixture_meV_per_atom": 36}, "structure": {"cell": {"a": 6.121, "c": 9.967}, "sites": [["Ba", "2b", "1/3", "2/3", 0], ["Cm", "2b", "1/3", "2/3", 0.3729], ["Si", "2a", 0, 0, 0.4523], ["Si", "6c", 0.1745, 0.8255, 0.6824], ["N", "2a", 0, 0, 0.2621], ["N", "6c", 0.1502, 0.8498, 0.5129], ["N", "6c", 0.4854, 0.5146, 0.7323]], "relaxed_in": "r²SCAN", "before_relaxation": {"source": "a guess, made by putting other elements into another crystal's structure, with its cell estimated from like compounds, by learned potentials and a fit to DFT's volumes", "space_group": "P6_3mc", "cell": {"a": 6.115, "c": 9.955}, "sites": [["Ba", "2b", "1/3", "2/3", 0], ["Cm", "2b", "1/3", "2/3", 0.3726], ["Si", "2a", 0, 0, 0.4527], ["Si", "6c", 0.1746, 0.8254, 0.6823], ["N", "2a", 0, 0, 0.262], ["N", "6c", 0.1509, 0.8491, 0.5123], ["N", "6c", 0.486, 0.514, 0.733]]}}, "notes_on_the_results": {"notes": ["Through its 12 N, Ba shares faces with 4 Cm, edges with 12 Si, and corners with 12 Ba. Through its 6 N, Cm shares faces with 4 Ba, and corners with 12 Si. Through its 4 N, each Si shares edges with 3 Ba, and corners with 3 Cm and 6 Si (Si–N–Si 105 to 119°).", "The formation energy is relative to bcc Ba, antiferromagnetic distorted double hcp Cm, diamond Si and N₂ molecules.", "The relaxed crystal is itself among the listed phases, one built by analogy with a form of BaYSi₄N₇.", "Its band edges weren't searched for again with spin–orbit coupling, so its gap with that may be too wide."]}, "run_times": {"relaxation_and_ground_state": ["r²SCAN single point, 4 runs (26 atoms, spin-polarised): from 44 s (48 k-points, light settings) to 82 s (48 k-points) on 4 vCPUs (Intel Xeon), summing to 4.1 min.", "r²SCAN single point, 6 runs (spin-polarised): from 47 s (26 atoms, 144 k-points) to 3.1 min (52 atoms, 72 k-points) on 16 vCPUs (Intel Xeon), summing to 8.4 min.", "r²SCAN relaxation (26 atoms, 48 k-points, spin-polarised, 7 steps): 79 s on 16 vCPUs (Intel Xeon).", "r²SCAN single point with band energies, 3 runs (52 atoms, spin-polarised): from 41 s (8 k-points, bands at 13 k-points) to 7.7 min (72 k-points, bands at 55 k-points) on 16 vCPUs, summing to 14 min.", "r²SCAN+SOC single point with band energies (52 atoms, 8 k-points, bands at 13 k-points): 4.1 min on 16 vCPUs (AMD EPYC).", "Together these used 7.6 vCPU-hours."]}}